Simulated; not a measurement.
{"formula": "SrCoSb2", "space_group": "P2_1/m", "property": "relaxed structure and formation energy", "method": {"name": "r²SCAN+rVV10", "program": "dft", "known_error": "On compounds with a large volume per atom in our tests, it missed measured formation enthalpies by 0.06 eV per atom and volumes by 1.7% on average. Its competing phases and elements may have used any of our builds. Put on one zero, their energies agreed within 0.13 meV per atom in nine of ten, but about one magnetic run in fifty ended in another state."}, "notes": ["A learned potential took the relaxation's first steps, and DFT finished it. No distortion of lower symmetry was looked for, except any that an order of spins or orbitals brings, so the crystal may be unstable against one.", "The values with spin–orbit coupling rest on a further run, with no atom moved and the spins started along c. All the others leave it out.", "The hull is built from a list of measured and predicted phases of these elements, in the same method. Most of those were relaxed by a learned potential and then loosely by DFT, which in a few left the potential's cell as it was.", "In our tests the cohesive energies of 22 transition metals missed by 0.4 eV per atom on average, and a compound carries its elements' errors in proportion.", "The states at the Fermi level are averaged over about 0.1 eV.", "A label such as Sb1 counts that element's sites, in the structure's order.", "Our list of phases has no other structure of this formula, so none was compared.", "r²SCAN puts the magnetic metals Cr, Fe and Co too low in energy beside many of their compounds, so one that has been made can seem unstable, most of all where that element is among its competing phases. In our tests, the formation energies of CoSb, Co₂P, Zr₂Co, HfCo₂, FeGe, FeSi and Cr₃Si lay about 0.1 to 0.2 eV per atom above measured ones, but those of Pt's alloys with Cr or Fe (CrPt₃, FePt, FePt₃ and Fe₃Pt) lay about as far below.", "A non-collinear magnetic order, of which none was calculated, may be lower.", "r²SCAN+rVV10 can give a metal moments that are too large, or that the real one lacks, and can choose the wrong order."], "caution": "Some of these results are doubtful; see the notes after them.", "values": {"formation_energy_eV_per_atom": -0.53, "energy_above_hull_meV_per_atom": 102, "cohesive_energy_eV_per_atom": 3.66, "band_gap_eV": 0.0, "states_at_fermi_level_per_eV_per_atom": 0.35, "unenhanced_sommerfeld_coefficient_mJ_per_K2_per_mol_of_atoms": 0.83, "density_g_per_cm3": 6.28, "volume_Å3_per_atom": 25.77, "magnetic_order": "antiferromagnetic", "kind_of_order_is_decided_in_this_method": true, "net_moment_μB_per_formula_unit": 0.0, "formation_energy_with_spin_orbit_eV_per_atom": -0.53, "band_gap_with_spin_orbit_eV": 0.0, "states_at_fermi_level_with_spin_orbit_per_eV_per_atom": 0.36, "dimensions_of_bonding": 3, "is_polar": false, "nearest_neighbours_Å": {"Co–Sb": 2.53, "Sb–Sb": 2.92, "Sr–Co": 3.34}, "neighbours": {"Sr": "4 Co (1 at 3.34, 2 at 3.44 and 1 at 3.55 Å) and 8 Sb at 3.38 to 3.49 Å [1 more Sb at 3.94 Å]", "Co": "4 Sb (1 at 2.53, 2 at 2.55 and 1 at 2.60 Å), 4 Co (2 at 2.95 and 2 at 3.28 Å) and 4 Sr (1 at 3.34, 2 at 3.44 and 1 at 3.55 Å)", "Sb1": "4 Co (1 at 2.53, 2 at 2.55 and 1 at 2.60 Å) and 4 Sr (2 at 3.38 and 2 at 3.41 Å) [1 more Sr at 3.94 Å]", "Sb2": "4 Sb (2 at 2.92 and 2 at 3.31 Å, the nearest two 97° apart) and 4 Sr (1 at 3.44, 1 at 3.47 and 2 at 3.49 Å)"}, "lowest_mixture_of_other_formulas": [{"formula": "Sr2Sb3", "space_group": "P2_1/c", "share_of_atoms": 0.625, "formation_energy_eV_per_atom": -0.97, "structure_is_from": "the Materials Project"}, {"formula": "Co", "share_of_atoms": 0.208}, {"formula": "CoSb3", "space_group": "Im-3", "share_of_atoms": 0.167, "formation_energy_eV_per_atom": -0.152, "structure_is_from": "the Materials Project"}], "energy_above_that_mixture_meV_per_atom": 102}, "structure": {"cell": {"a": 4.426, "b": 4.375, "c": 10.648, "beta": 91.75}, "sites": [["Sr", "2e", 0.2434, 0.25, 0.2514], ["Co", "2e", 0.7241, 0.25, 0.4993], ["Sb", "2e", 0.2417, 0.25, 0.6217], ["Sb", "2e", 0.7191, 0.25, 0.0025]], "relaxed_in": "r²SCAN+rVV10", "before_relaxation": {"source": "a calculated one from the Alexandria database", "space_group": "P4/nmm", "origin_choice": 2, "cell": {"a": 4.382, "c": 10.792}, "sites": [["Sr", "2c", 0.25, 0.25, 0.2505], ["Co", "2a", 0.75, 0.25, 0], ["Sb", "2b", 0.75, 0.25, 0.5], ["Sb", "2c", 0.25, 0.25, 0.8818]]}}, "notes_on_the_results": {"notes": ["The crystal's relaxation began in space group P4/nmm with 8 atoms in the primitive cell, and didn't keep that symmetry.", "The formation energy is relative to fcc Sr (ferromagnetic in r²SCAN+rVV10, unlike the real metal; the moments lower that metal by about 8 meV per Sr atom), ferromagnetic fcc Co (lower in r²SCAN+rVV10 than its usual form) and rhombohedral Sb.", "Against the structure on which the magnetic orders were first compared, the lowest one's relaxation strains the crystal by up to 2.4% and shifts atoms by up to 0.14 Å."]}, "run_times": {"relaxation_and_ground_state": ["The learned potential PET-OMat, first guess at the structure, which DFT may not use (8 atoms): 14 s on 4 vCPUs (AMD EPYC).", "r²SCAN+rVV10 single point, 9 runs (8 atoms): from 9 s (192 k-points, light settings) to 35 s (256 k-points, spin-polarised, light settings) on 4 vCPUs (Intel Xeon), summing to 3.0 min.", "r²SCAN+rVV10 single point, 15 runs (spin-polarised): from 11 s (16 atoms, 98 k-points, light settings) to 1.8 min (16 atoms, 256 k-points) on 16 vCPUs (Intel Xeon), summing to 8.8 min.", "r²SCAN+rVV10 relaxation, 8 runs (spin-polarised): from 8 s (8 atoms, 196 k-points, 5 steps) to 1.7 min (16 atoms, 256 k-points, 4 steps) on 16 vCPUs, summing to 7.4 min.", "r²SCAN+rVV10 single point with band energies (16 atoms, 256 k-points, bands at 178 k-points, spin-polarised): 2.8 min on 16 vCPUs (Intel Xeon).", "r²SCAN+rVV10 single point with density of states (16 atoms, 48 k-points, 384-point k-mesh for the density of states, spin-polarised): 42 s on 16 vCPUs (AMD EPYC).", "r²SCAN+rVV10+SOC single point with density of states (16 atoms, 48 k-points, 384-point k-mesh for the density of states): 3.2 min on 16 vCPUs (Intel Xeon).", "Together these used 6.4 vCPU-hours."]}}